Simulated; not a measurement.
{"formula": "Ca5MgTe6", "space_group": "C2/m", "property": "point defect", "of": {"defect": "interstitial Te"}, "method": {"name": "r²SCAN+rVV10 supercell at one k-point, searched from several starting structures in PBEsol, corrected for its size, and set against HSE06's band edges", "program": "VASP 6.6.1, with our DFT code for the band edges and the permittivity, and pydefect 0.10.1 for the correction"}, "notes": ["Charges from +2 to −2 were calculated, in a supercell of 48 atoms whose images lie 11.8 Å apart. There, at one mean-value k-point, away from Γ, VASP relaxed 16 defect structures with PBEsol, and then, with r²SCAN+rVV10, the best at each charge that the defect held. A relaxation stops, often at its first step in the second functional, once it is predicted to gain under 4 meV more in the first or 8 meV in the second, and that gain is counted. One that runs out of steps may have up to 50 meV left. The size correction (after Kumagai and Oba) uses a static permittivity of 13.2 to 13.5 by axis.", "The remaining notes are on the crystal's structure and ground state.", "The gap in r²SCAN+rVV10 is typically 20 to 30% too narrow, by our tests.", "With spin–orbit coupling a gap in r²SCAN+rVV10 is usually too narrow, so it needn't be nearer the real one than the gap without."], "caution": "Some of these results are doubtful; see the notes after them.", "values": {"host_band_gap_eV": 2.37, "stable_charges": [2, 1, 0, -2], "further_charges_may_be_stable": true, "transition_levels": [{"charges": "+2/+1", "above_valence_band_eV": 0.41, "below_conduction_band_eV": 1.96}, {"charges": "+1/0", "above_valence_band_eV": 0.47, "below_conduction_band_eV": 1.9}, {"charges": "0/-2", "above_valence_band_eV": 2.32, "below_conduction_band_eV": 0.05}], "formation_energy_with_fermi_level_at_valence_band_top_eV": {"+2": 1.39, "+1": 1.8, "0": 2.28, "-2": 6.92}, "formation_energy_with_fermi_level_in_mid_gap_eV": 2.28, "growth_for_these_energies": {"favours_the_defect": "most", "chemical_potentials_from_elements_at_0_K_eV": {"Te": -0.09}, "in_equilibrium_with": ["the phases into which the crystal would decompose, in its place", "solid MgTe from the Materials Project", "solid MgTe₂ from the Materials Project"]}, "opposite_growth": {"chemical_potentials_from_elements_at_0_K_eV": {"Te": -2.06}, "in_equilibrium_with": ["the phases into which the crystal would decompose, in its place", "elemental Mg", "solid MgTe from the Materials Project"], "adds_to_formation_energy_eV": 1.97}, "unpaired_electrons": {"+2": 0, "+1": 1, "0": 0, "-2": 0}, "capture_of_a_carrier": {"charge_before": 1, "captures": "electron", "zero_phonon_line_eV": 1.9, "relaxation_energy_eV": 0.57, "mean_phonon_energy_meV": null, "huang_rhys_factor": null, "classical_barrier_to_nonradiative_capture_eV": null, "emission_peak_if_radiative_eV": 1.33, "emission_width_at_300_K_eV": 0.41}}, "structure": {"cell": {"a": 7.693, "b": 13.328, "c": 7.691, "beta": 109.49}, "sites": [["Ca", "2a", 0, 0, 0], ["Ca", "4g", 0, 0.3307, 0], ["Ca", "4h", 0, 0.166, 0.5], ["Mg", "2d", 0, 0.5, 0.5], ["Te", "4i", 0.2592, 0, 0.7438], ["Te", "8j", 0.2425, 0.3384, 0.7435]], "relaxed_in": "r²SCAN+rVV10", "starting_structure": "a calculated one from the Alexandria database"}, "ground_state": {"method": "r²SCAN+rVV10", "program": "our DFT code", "energy_above_hull_meV_per_atom": 21, "magnetic_order": "none"}, "repeats": [{"of": "the study of a defect", "report": ["Where the record gives no value, any figure that this repeat has for it isn't a value either.", "With r²SCAN+rVV10, our DFT code recomputed the charge states that are stable or nearly so, on VASP's structures, with its own PAW files and elemental energies. The conditions of growth, the permittivity and HSE06's shift of the band edges weren't recomputed. Our DFT code's orbitals weren't examined, so VASP's runs decide which states count, and which of them move with a band edge. VASP's values are in brackets. Counting from the valence-band top, it has (+2/+1) at 0.41 eV (0.41 eV); (+1/0) at 0.47 eV (0.47 eV); (0/−2) at 2.33 eV (2.32 eV). The defect's formation energy in mid-gap is 2.20 eV (2.28 eV), and its cost there from its element is 2.12 eV (2.19 eV), and its emission peaks at 1.33 eV (1.33 eV). The band is 0.41 eV wide (0.41 eV) at 300 K, but that keeps the phonons' energy from VASP's forces. The light is that of the transition that was picked from VASP's levels, and its relaxation is 0.58 eV (0.57 eV).", "The repeat doesn't remove any doubt that the notes give."], "run_times": {"this_calculation": ["Our DFT code, r²SCAN+rVV10 single point, 8 runs (1 k-point): from 37 s (49 atoms, charged cell) to 90 s (49 atoms, spin-polarised, charged cell) on 4 vCPUs (Intel Xeon), summing to 7.0 min.", "pydefect, finite-size charge corrections, 6 runs: 2 s each on 4 vCPUs (Intel Xeon), summing to 12 s.", "Our DFT code, r²SCAN+rVV10 single point with band energies, 2 runs (12 atoms, 4×4×4 k-mesh): 11 s (bands at 14 k-points) and 16 s (bands at 26 k-points) on 16 vCPUs (Intel Xeon).", "Our DFT code, r²SCAN+rVV10 single point with band energies (12 atoms, 4×4×4 k-mesh, bands at 4 k-points): 23 s on 4 vCPUs (Intel Xeon).", "Together these used 38 vCPU-minutes."]}}], "notes_on_the_results": {"notes": ["Aligned by the mean electrostatic potential, HSE06's valence-band top lies 0.24 eV below r²SCAN+rVV10's, and its conduction-band bottom 0.17 eV above r²SCAN+rVV10's, whose gap is 1.96 eV with the supercell's settings. These values leave out spin–orbit coupling, which narrows the ground state's gap by 0.27 eV. Unless it is said below, a deep level stays put while those edges move, so its depth changes by that edge's shift.", "The level (0/−2) takes more than one electron at once, but there the charge −1 lies 0.03 eV higher with its hole self-trapped (and its self-interaction taken out), so near that a negative U isn't shown.", "At a charge of −2, it has 1 Mg at 2.57 Å and 3 Ca at 3.00 Å, and one Mg atom has moved 0.9 Å away from it. At a charge of 0, it has 1 Mg at 2.71 Å, 2 Te at 2.72 to 3.11 Å and 3 Ca at 2.92 to 3.38 Å, and one Te atom has moved 1.2 Å away from it. At a charge of +1, with one unpaired electron and 61% of the atoms' spin on two Te, it has 1 Mg at 2.72 Å, 2 Te at 2.76 to 2.98 Å and 2 Ca at 3.04 to 3.34 Å, and one Mg atom has moved 1.0 Å away from it. At a charge of +2, it has 1 Mg at 2.75 Å, 3 Te at 2.89 Å and 3 Ca at 3.36 to 3.41 Å, and one Mg atom has moved 1.2 Å away from it.", "These energies put the crystal 21 meV per atom above its competing phases of other formulas, which is within the functional's error, so it is taken as level with them, which narrows the chemical potentials' range or fixes them. From its element at 0 K, whatever else that would form, it costs 0.09 eV less.", "At a charge of +1 the defect can capture an electron from the conduction-band bottom, which frees 1.90 eV. The atoms then rearrange, by 28.8 amu^½ Å in mass-weighted distance, and give 0.57 eV to phonons, so the emission peaks at 1.33 eV. Of that relaxation, 0.15 eV is the correction for the cell's size, mostly for the ions' polarisation beyond it. The motion and its forces are only those within the cell. An atom moves by 1.5 Å or more, so that distance is too long if a like site lies nearer. By the forces that set off that motion, the phonons' mean energy is 17 meV, and so the Huang–Rhys factor is 34. That makes the band 0.23 eV wide at half its height in the cold, and 0.41 eV at 300 K. The two states' parabolas cross 0.78 eV up, which is the classical barrier to capture without light. Any error in HSE06's gap passes into these energies. One pair of parabolas doesn't describe so long a move, so the phonons' energy, the Huang–Rhys factor and the barrier can't be trusted. In our tests in GaN, this method's emission peaks were 0.15 to 0.9 eV too low.", "That near the conduction-band bottom, and at so high a charge, (0/−2) may not lie in the gap at all, given the error of the correction for the cell's size.", "With the Fermi level at the valence-band top, the formation energy is 4.63 eV at a charge of −1. By these runs that charge is never stable.", "The level (0/−2) lies inside r²SCAN's own conduction band, and would leave the gap if it moved with that edge to HSE06's. The charge +1 is stable by only 0.03 eV, which is within this method's error, so it may not be stable at all. Each charge's spin was chosen at a k-point that splits degenerate levels, and in PBEsol unless another came close there, so a higher one may be the true one. Only its likeliest places were calculated, so a lower one may have been missed. Only the nearest neighbours are listed, so longer bonds may be left out."], "on_the_method": {"known_error": "This sort of defect wasn't checked systematically, but donors' levels deeper than 0.1 eV were 0.4 eV from measured ones on average, and anion vacancies' 0.6 eV; formation energies were 0.5 eV off for Schottky and Frenkel pairs, nearly all in halides, and a like calculation of neutral oxygen vacancies was 0.8 eV off."}}, "run_times": {"this_property": ["Our DFT code, r²SCAN single point, 2 runs (12 atoms): 12 s (3×3×3 k-mesh) and 20 s (5×5×5 k-mesh) on 4 vCPUs (AMD EPYC).", "Our DFT code, r²SCAN single point with band energies (12 atoms, 3×3×3 k-mesh, bands at 73 k-points): 13 s on 16 vCPUs (AMD EPYC).", "Our DFT code, r²SCAN single point with band energies, 2 runs (12 atoms, 3×3×3 k-mesh): 17 s (bands at 23 k-points) and 18 s (bands at 32 k-points) on 4 vCPUs (AMD EPYC).", "Our DFT code, HSE06 single point with band energies, 2 runs (12 atoms, 3×3×3 k-mesh): 82 s (bands at 1 k-point) and 2.7 min (bands at 3 k-points) on 16 vCPUs (AMD EPYC).", "Our DFT code, r²SCAN single point with band energies (12 atoms, 4×4×4 k-mesh, bands at 4 k-points): 11 s on 4 vCPUs (AMD EPYC).", "Our DFT code, r²SCAN DFPT Γ-point phonons, permittivity and Born charges with their ground state (12 atoms, 36 k-points, further k-points of its own for the field's response): 73 s on 16 vCPUs (AMD EPYC).", "pydefect, finite-size charge corrections, 25 runs: 2 to 3 s each on 4 vCPUs (AMD EPYC), summing to 57 s.", "Its runs, timed or not, include those on the perfect crystal, and any on an element, but not those behind its hull of competing phases."]}}